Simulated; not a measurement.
{"series": "Crystals in Fm-3m with 1 In, 1 Mg and 2 X in the primitive cell (further candidates)", "what_changes": "the element X, and at times its site or the structure's type", "about": "These values are gathered from the members' own records, and the series may have further members that aren't given here. A pair of members is compared in the methods that have both. The methods disagree on it if two put it in opposite orders, each by more than any stated margin, and it's otherwise too close to tell if one is within that margin. Signs are counted likewise. A percentage is null where the mean size is within the margin. Agreement between methods doesn't show that they're right.", "quantities": [{"quantity": "the mean ρλ at 295 K, in 1e-16 Ω m²", "methods_and_checks": ["Plane-wave PAW DFT, on perfect crystals, each at its functional's own 0 K lattice."], "members": [{"member": "Li2MgIn (space group Fm-3m)", "r²SCAN": 11.6, "PBEsol": 11.3, "RPBE": 11.6, "r²SCAN with spin–orbit coupling": 11.8, "LAK": 11.6, "TASK": 12.5, "HSE06": 11.6}, {"member": "MgNi2In (space group Fm-3m)", "note": "In HSE06 the program warned of a possible lower state, with a gap or unpaired spins, though true metals can get that warning too. A search of the primitive cell found one 19 meV an atom lower, with moments of up to 0.61 µB. All other HSE06 values here are of the higher state. In HSE06 the lower one's mean ρλ is 14.1e-16 Ω m², or 1.86 times the higher one's. Hybrids tend to overstate metals' magnetism, and no finer mesh was tried, so the real crystal may have no such state.", "r²SCAN": 7.57, "PBEsol": 7.48, "RPBE": 7.89, "r²SCAN with spin–orbit coupling": 7.65, "LAK": 7.66, "TASK": 7.59, "HSE06": 7.6}, {"member": "MgAg2In (space group Fm-3m)", "note": "In RPBE the program warned that its phonons hadn't converged with their meshes. Its lattice has imaginary harmonic phonons at 295 K in RPBE, of up to 0.62i meV. Whether the real crystal keeps this structure wasn't calculated.", "r²SCAN": 12.1, "PBEsol": 11.8, "RPBE": 12.6, "r²SCAN with spin–orbit coupling": 12.2, "LAK": 12.3, "TASK": 12.2, "HSE06": 12.2}], "agreement": {"margin": 0.05, "all methods": {"on_each_member's_sign": {"agree": 3, "disagree": 0}, "on_each_pair's_order": {"agree": 2, "disagree": 1}}, "PBEsol against r²SCAN": {"on_each_member's_sign": {"agree": 3, "disagree": 0}, "on_each_pair's_order": {"agree": 3, "disagree": 0}, "mean_difference": -0.23, "mean_absolute_difference_as_percent_of_the_mean_size": 2.2, "mean_absolute_difference_in_changes_between_members_as_percent_of_their_mean_size": 4.6}, "RPBE against r²SCAN": {"on_each_member's_sign": {"agree": 3, "disagree": 0}, "on_each_pair's_order": {"agree": 3, "disagree": 0}, "mean_difference": 0.273, "mean_absolute_difference_as_percent_of_the_mean_size": 2.6, "mean_absolute_difference_in_changes_between_members_as_percent_of_their_mean_size": 11.0}, "r²SCAN with spin–orbit coupling against r²SCAN": {"on_each_member's_sign": {"agree": 3, "disagree": 0}, "on_each_pair's_order": {"agree": 3, "disagree": 0}, "mean_difference": 0.127, "mean_absolute_difference_as_percent_of_the_mean_size": 1.2, "mean_absolute_difference_in_changes_between_members_as_percent_of_their_mean_size": 2.6}, "LAK against r²SCAN": {"on_each_member's_sign": {"agree": 3, "disagree": 0}, "on_each_pair's_order": {"agree": 3, "disagree": 0}, "mean_difference": 0.0967, "mean_absolute_difference_as_percent_of_the_mean_size": 0.9, "mean_absolute_difference_in_changes_between_members_as_percent_of_their_mean_size": 4.4}, "TASK against r²SCAN": {"on_each_member's_sign": {"agree": 3, "disagree": 0}, "on_each_pair's_order": {"agree": 2, "disagree": 1}, "mean_difference": 0.34, "mean_absolute_difference_as_percent_of_the_mean_size": 3.3, "mean_absolute_difference_in_changes_between_members_as_percent_of_their_mean_size": 19.4}, "HSE06 against r²SCAN": {"on_each_member's_sign": {"agree": 3, "disagree": 0}, "on_each_pair's_order": {"agree": 3, "disagree": 0}, "mean_difference": 0.0433, "mean_absolute_difference_as_percent_of_the_mean_size": 0.4, "mean_absolute_difference_in_changes_between_members_as_percent_of_their_mean_size": 2.2}}}, {"quantity": "the bulk's mean phonon-limited resistivity at 295 K, in µΩ cm", "methods_and_checks": ["Plane-wave PAW DFT, on perfect crystals, each at its functional's own 0 K lattice. The linearised Boltzmann equation was solved with harmonic phonons and their couplings from density-functional perturbation theory. It leaves out thermal expansion, anharmonicity, defects, and scattering by other electrons or by spins. A mean resistivity is that of the mean conductivity. A mean free path is the Fermi surface's ρλ over the resistivity, unless it's weighted by the current. This method missed its lab check. At room temperature the main method differed from the measured phonon-limited resistivities of 10 compounds by a factor of 1.6 on average (7 too low). Studies of one compound can differ by 70%. It differed from 16 less certain values, most of which include defects' resistance, by a factor of 1.9 on average (15 too low)."], "members": [{"member": "Li2MgIn (space group Fm-3m)", "r²SCAN": 8.77, "PBEsol": 8.97, "RPBE": 10.1, "r²SCAN with spin–orbit coupling": 9.03}, {"member": "MgNi2In (space group Fm-3m)", "r²SCAN": 6.36, "PBEsol": 6.11, "RPBE": 7.11, "r²SCAN with spin–orbit coupling": 6.62}, {"member": "MgAg2In (space group Fm-3m)", "note": "In RPBE the program warned that its phonons hadn't converged with their meshes. Its lattice has imaginary harmonic phonons at 295 K in RPBE, of up to 0.62i meV. Whether the real crystal keeps this structure wasn't calculated.", "r²SCAN": 6.04, "PBEsol": 6.33, "r²SCAN with spin–orbit coupling": 6.25}], "agreement": {"margin": 0.05, "all methods": {"on_each_member's_sign": {"agree": 3, "disagree": 0}, "on_each_pair's_order": {"agree": 2, "disagree": 1}}, "PBEsol against r²SCAN": {"on_each_member's_sign": {"agree": 3, "disagree": 0}, "on_each_pair's_order": {"agree": 2, "disagree": 1}, "mean_difference": 0.08, "mean_absolute_difference_as_percent_of_the_mean_size": 3.5, "mean_absolute_difference_in_changes_between_members_as_percent_of_their_mean_size": 19.8}, "r²SCAN with spin–orbit coupling against r²SCAN": {"on_each_member's_sign": {"agree": 3, "disagree": 0}, "on_each_pair's_order": {"agree": 3, "disagree": 0}, "mean_difference": 0.243, "mean_absolute_difference_as_percent_of_the_mean_size": 3.4, "mean_absolute_difference_in_changes_between_members_as_percent_of_their_mean_size": 1.8}, "RPBE against r²SCAN": {"on_each_member's_sign": {"agree": 2, "disagree": 0}, "on_each_pair's_order": {"agree": 1, "disagree": 0}, "mean_difference": 1.04, "mean_absolute_difference_as_percent_of_the_mean_size": 13.7, "mean_absolute_difference_in_changes_between_members_as_percent_of_their_mean_size": 24.1}}}, {"quantity": "the mean resistivity of a 10 nm square line with diffuse walls at 295 K, in µΩ cm", "methods_and_checks": ["Plane-wave PAW DFT, on perfect crystals, each at its functional's own 0 K lattice. Each film or square line is a flawless single crystal at 295 K, with the bulk's bands, and with walls that are assumed to scatter every electron diffusely. Grain boundaries, liners, surface states and confinement are left out, so the narrowest widths only show that model's limit. It's solved in the relaxation-time approximation, in which each state takes the transport time of the nearest patch of the Fermi surface in the bulk's full Boltzmann solution for scattering by phonons. A mean is over 192 evenly spread orientations, as for long grains in series. This model passed its lab check on elemental metals' films. With diffuse faces the main method differed from 16 measured rises in resistivity of thin single-crystal films, of 6 elemental metals and nearly all from one laboratory, by 39% on average (12 too low), where our limit for passing is 50%, and gave about half of the one magnet's. It differed from 12 less certain values by a factor of 1.5 on average. An earlier study of this model missed a stricter limit on more films. Lines are unchecked. No compound has a firm check."], "members": [{"member": "Li2MgIn (space group Fm-3m)", "r²SCAN": 20.2, "PBEsol": 20.1, "RPBE": 21.5, "r²SCAN with spin–orbit coupling": 20.6}, {"member": "MgNi2In (space group Fm-3m)", "r²SCAN": 14.6, "PBEsol": 14.1, "RPBE": 15.6, "r²SCAN with spin–orbit coupling": 14.9}, {"member": "MgAg2In (space group Fm-3m)", "note": "In RPBE the program warned that its phonons hadn't converged with their meshes. Its lattice has imaginary harmonic phonons at 295 K in RPBE, of up to 0.62i meV. Whether the real crystal keeps this structure wasn't calculated.", "r²SCAN": 18.0, "PBEsol": 18.1, "r²SCAN with spin–orbit coupling": 18.2}], "agreement": {"margin": 0.2, "all methods": {"on_each_member's_sign": {"agree": 3, "disagree": 0}, "on_each_pair's_order": {"agree": 3, "disagree": 0}}, "PBEsol against r²SCAN": {"on_each_member's_sign": {"agree": 3, "disagree": 0}, "on_each_pair's_order": {"agree": 3, "disagree": 0}, "mean_difference": -0.167, "mean_absolute_difference_as_percent_of_the_mean_size": 1.3, "mean_absolute_difference_in_changes_between_members_as_percent_of_their_mean_size": 10.7}, "r²SCAN with spin–orbit coupling against r²SCAN": {"on_each_member's_sign": {"agree": 3, "disagree": 0}, "on_each_pair's_order": {"agree": 3, "disagree": 0}, "mean_difference": 0.3, "mean_absolute_difference_as_percent_of_the_mean_size": 1.7, "mean_absolute_difference_in_changes_between_members_as_percent_of_their_mean_size": 3.6}, "RPBE against r²SCAN": {"on_each_member's_sign": {"agree": 2, "disagree": 0}, "on_each_pair's_order": {"agree": 1, "disagree": 0}, "mean_difference": 1.15, "mean_absolute_difference_as_percent_of_the_mean_size": 6.6, "mean_absolute_difference_in_changes_between_members_as_percent_of_their_mean_size": 5.4}}}]}